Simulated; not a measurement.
{"material": "amorphous SiO₂/largely crystalline HfO₂ with an oxide layer of 75% U and 25% Te", "family": "dipole layers between amorphous silica and largely crystalline hafnia", "design": {"dopant": "Te", "codopant": "U", "share": 75}, "added_cations_1e14_per_cm2": {"Te": 1.81, "U": 5.44}, "method": "Learned potentials made this structure. NEP89 quenched the two films, and PET-MAD relaxed them, and then, with every mass set to 25 u, melted the middle of the stack at 5000 K, held it at 3200 K for 4.5 ps, cooled it to 1400 K in 9 ps and then to 100 K, and relaxed it. r²SCAN at 500 eV (PAW, Γ point, dipole correction) then relaxed it for up to 12 steps, towards 0.12 eV/Å. Atoms tagged 0 stayed where the potentials put them, and those tagged 2 moved as one body. The undoped stacks' and crystalline oxides' values were calculated beforehand in the DFT code, with the same PAW files. A threshold shift is the vacuum step of a blank, which is the same stack with a layer of HfO₂, less this stack's.", "check_against_measurements": "This method missed its check: for six elements, differences between mean shifts were 0.32 V off, where 0.25 was allowed and predicting no change gives 0.44. That supports a large change's direction, and not its size. The other quantities are unchecked. No measured shift was compared for Te. No measured shift was compared for U.", "limits": "There is no silicon channel, gate metal or fixed charge, and the layer was put at the interface by hand. The potentials have no explicit long-range electrostatics. PET-MAD's energies favour large dipoles more than r²SCAN's do, so it probably exaggerates differences between layers. The slab's free faces can set its gap. The melt's height is fixed by an assumed volume for each oxide, which the added thickness mostly repeats.", "note": "This is one small glass. Its step scatters from glass to glass by 0.6 to 1.2 V, depending on the layer, so only the mean of many is a prediction. A state's shares are as the DFT code divides it among the atoms, and another division would give other shares.", "zero_of_the_shifts": "The blank only adds HfO₂ to HfO₂, which should shift nothing, yet its vacuum step lies 0.26 ± 0.05 V from that of the stack with no layer, for an unknown cause. So the zero of these shifts is unsure by about that much, and those from the blank were mostly more negative than the measured ones.", "threshold_shift_of_all_cells_V": {"mean": -0.305, "standard_error": 0.071, "cells": 121, "mean_from_the_stack_with_no_layer": -0.029}, "r2SCAN": {"vacuum_step_hafnia_less_silica_eV": -0.649, "slab_gap_eV": 1.466, "highest_filled_state_shares": {"O": 0.95, "Si": 0.0, "Hf": 0.05, "U": 0.0, "Te": 0.0}, "lowest_empty_state_shares": {"O": 0.1, "Si": 0.0, "Hf": 0.0, "U": 0.89, "Te": 0.0}, "threshold_shift_V": -0.779, "largest_force_left_eV_per_angstrom": 0.12, "dopants": {"Te": {"effective_coordination_number": 3.39, "oxygen_bond_angstrom": 1.944, "share_of_its_oxygens_on_Si": 0.86, "share_of_its_oxygens_on_Hf": 0.0}, "U": {"effective_coordination_number": 4.3, "oxygen_bond_angstrom": 1.998, "share_of_its_oxygens_on_Si": 0.04, "share_of_its_oxygens_on_Hf": 0.54}}, "Si_O_Si_bridges": 44, "oxygens_on_one_Si": 8, "O_O_bonds": 0}, "structure_from_the_learned_potentials": {"cell_angstrom": [10.5, 10.5, 31.0], "elements": "O Si Si Si O O O Si O O O Si Si O Si O Si Si Si O Si O O Si O O O Si Si O O O O O Si O O Si O O Si O O O O Si O O Si O O O O Si O Si O O O Si Si O O Si O O O O O O O O O O O O O O O Hf O O O Hf O O O Hf O O Hf O Hf O O O O Hf O O O Hf O O Hf O O Hf Hf Hf O O O Hf O Hf O O O O O Hf Hf Hf Hf O O O Hf Hf O O Hf O O O Hf Hf Hf O Hf O O O O U O O O Te U O O O O O O O O U O O O U Te O O U O O O O U O", "tags": "001111000001101110010001101001100011101001111100110101001111100011011110122121111112121212212111211222211221211221212212121221111222122211212221111111111111111111111111111111", "positions_angstrom": [[3.377, 3.662, 6.177], [4.443, 4.417, 7.161], [7.008, 6.413, 9.352], [5.357, 0.816, 12.862], [7.746, 6.347, 12.794], [1.174, 3.494, 12.189], [4.053, 10.207, 8.626], [3.452, 9.07, 7.623], [10.32, 10.194, 5.991], [0.429, 7.787, 7.274], [9.6, 4.135, 7.489], [5.371, 8.519, 12.291], [4.951, 10.138, 10.023], [0.727, 4.237, 5.533], [6.208, 4.404, 11.353], [4.978, 0.754, 11.242], [0.619, 7.762, 11.709], [1.226, 7.245, 8.622], [0.24, 4.218, 8.607], [5.842, 4.654, 12.903], [5.361, 7.169, 7.106], [0.87, 9.965, 8.446], [9.397, 2.346, 5.5], [8.139, 7.507, 11.757], [0.478, 1.282, 10.442], [4.699, 8.564, 6.719], [8.043, 1.95, 9.807], [9.644, 3.925, 5.902], [10.428, 0.563, 9.121], [1.085, 6.318, 12.326], [9.096, 10.132, 9.249], [4.219, 6.012, 7.038], [7.773, 5.666, 8.133], [6.551, 6.678, 6.113], [1.536, 2.085, 11.415], [5.188, 3.268, 10.877], [10.08, 3.733, 9.998], [0.819, 9.331, 6.946], [4.447, 1.736, 13.816], [2.749, 7.837, 8.461], [1.814, 3.294, 6.38], [8.205, 7.075, 10.198], [1.771, 1.081, 12.668], [5.112, 9.755, 13.293], [8.245, 0.014, 11.494], [6.322, 6.077, 13.526], [6.019, 4.172, 6.768], [0.948, 5.666, 8.719], [7.856, 0.33, 9.974], [6.469, 10.252, 9.436], [9.992, 1.498, 7.867], [9.593, 8.028, 12.145], [1.41, 1.772, 5.97], [3.759, 3.649, 10.202], [2.364, 9.515, 6.495], [7.235, 5.285, 6.623], [5.124, 7.124, 13.065], [2.804, 2.349, 10.457], [0.786, 7.786, 10.114], [8.82, 3.027, 10.751], [8.452, 0.986, 12.734], [4.112, 3.984, 8.686], [5.928, 7.349, 8.633], [10.37, 1.303, 6.286], [5.994, 5.686, 10.393], [7.766, 4.153, 11.107], [1.483, 3.366, 7.978], [6.936, 8.551, 11.909], [4.598, 8.77, 10.867], [9.185, 2.339, 12.19], [3.044, 4.922, 10.899], [8.346, 4.826, 5.507], [1.396, 4.684, 14.681], [3.338, 5.341, 23.683], [10.337, 0.09, 23.68], [8.909, 1.485, 21.687], [6.837, 7.869, 23.492], [2.91, 2.534, 16.444], [1.873, 0.243, 18.023], [3.15, 7.816, 21.374], [5.059, 6.934, 21.785], [6.386, 7.006, 19.597], [4.87, 9.688, 18.096], [10.338, 3.867, 25.068], [1.417, 6.614, 21.819], [8.586, 2.574, 25.44], [1.26, 4.426, 18.093], [1.587, 1.204, 23.962], [1.794, 3.912, 21.164], [5.087, 7.826, 25.448], [3.338, 3.866, 25.065], [3.115, 6.385, 19.92], [5.089, 1.203, 23.962], [0.512, 1.556, 15.683], [1.568, 9.107, 21.65], [3.445, 10.081, 15.633], [3.336, 2.615, 23.479], [8.41, 0.041, 20.391], [4.956, 1.322, 21.753], [1.591, 5.014, 25.499], [3.337, 0.088, 23.676], [8.588, 6.459, 23.979], [1.587, 2.573, 25.433], [6.923, 1.278, 13.194], [1.015, 5.426, 19.965], [8.588, 10.27, 25.496], [10.338, 5.343, 23.687], [6.972, 7.818, 21.407], [10.337, 9.123, 25.075], [1.795, 0.092, 20.236], [7.123, 1.313, 19.438], [5.088, 2.572, 25.434], [10.33, 2.619, 23.481], [5.636, 5.144, 16.504], [5.088, 5.013, 25.498], [10.267, 8.116, 21.403], [10.329, 7.87, 23.493], [8.585, 7.827, 25.454], [1.578, 1.39, 21.832], [6.836, 2.617, 23.48], [9.9, 4.364, 20.42], [8.587, 1.207, 23.965], [4.944, 5.566, 19.636], [5.09, 6.455, 23.976], [6.839, 3.866, 25.067], [3.244, 1.584, 19.833], [3.616, 9.532, 20.344], [9.54, 0.22, 13.711], [5.079, 0.568, 19.847], [3.338, 9.122, 25.071], [6.84, 5.342, 23.684], [1.589, 10.269, 25.493], [10.472, 2.788, 21.379], [5.086, 10.269, 25.494], [1.585, 7.827, 25.446], [8.589, 5.015, 25.5], [7.077, 2.782, 18.024], [3.476, 2.782, 21.41], [6.838, 9.121, 25.074], [4.828, 4.072, 20.826], [1.588, 6.456, 23.976], [6.838, 0.089, 23.68], [3.335, 7.867, 23.491], [8.586, 6.71, 21.844], [6.054, 0.582, 15.862], [2.429, 4.856, 16.428], [10.407, 7.101, 19.678], [2.737, 6.828, 16.133], [7.946, 7.987, 16.708], [0.942, 10.344, 13.861], [4.624, 1.69, 16.006], [5.212, 7.215, 17.156], [4.121, 4.596, 15.3], [10.289, 6.641, 17.103], [1.363, 8.991, 12.499], [6.517, 4.645, 18.389], [0.345, 1.814, 19.51], [4.011, 4.945, 17.863], [0.953, 8.899, 16.022], [2.842, 8.888, 16.958], [9.69, 10.236, 17.451], [6.399, 9.609, 20.513], [10.334, 9.818, 20.044], [6.527, 8.486, 17.926], [2.305, 4.939, 12.786], [5.174, 1.879, 18.077], [6.591, 6.073, 15.075], [10.016, 8.352, 17.592], [1.876, 8.161, 18.362], [8.238, 8.826, 19.014], [9.037, 2.579, 17.538], [6.315, 3.242, 16.196], [0.397, 1.734, 17.521], [8.529, 9.197, 21.83]]}, "structure_after_r2SCAN": {"cell_angstrom": [10.5, 10.5, 31.0], "elements": "O Si Si Si O O O Si O O O Si Si O Si O Si Si Si O Si O O Si O O O Si Si O O O O O Si O O Si O O Si O O O O Si O O Si O O O O Si O Si O O O Si Si O O Si O O O O O O O O O O O O O O O Hf O O O Hf O O O Hf O O Hf O Hf O O O O Hf O O O Hf O O Hf O O Hf Hf Hf O O O Hf O Hf O O O O O Hf Hf Hf Hf O O O Hf Hf O O Hf O O O Hf Hf Hf O Hf O O O O U O O O Te U O O O O O O O O U O O O U Te O O U O O O O U O", "tags": "001111000001101110010001101001100011101001111100110101001111100011011110122121111112121212212111211222211221211221212212121221111222122211212221111111111111111111111111111111", "positions_angstrom": [[3.377, 3.662, 6.177], [4.443, 4.417, 7.161], [6.987, 6.388, 9.356], [5.34, 0.716, 12.91], [7.704, 6.315, 12.899], [1.175, 3.374, 12.188], [4.053, 10.207, 8.626], [3.452, 9.07, 7.623], [10.32, 10.194, 5.991], [0.429, 7.787, 7.274], [9.6, 4.135, 7.489], [5.343, 8.446, 12.299], [4.949, 10.102, 10.032], [0.727, 4.237, 5.533], [6.19, 4.362, 11.316], [4.994, 0.689, 11.285], [0.572, 7.694, 11.697], [1.226, 7.245, 8.622], [0.24, 4.218, 8.607], [5.811, 4.581, 12.865], [5.361, 7.169, 7.106], [0.87, 9.965, 8.446], [9.397, 2.346, 5.5], [8.097, 7.438, 11.813], [0.453, 1.279, 10.441], [4.699, 8.564, 6.719], [8.034, 1.947, 9.782], [9.644, 3.925, 5.902], [10.428, 0.563, 9.121], [1.017, 6.2, 12.163], [9.098, 10.133, 9.263], [4.219, 6.012, 7.038], [7.773, 5.666, 8.133], [6.551, 6.678, 6.113], [1.57, 1.998, 11.397], [5.215, 3.197, 10.822], [10.076, 3.728, 9.997], [0.819, 9.331, 6.946], [4.399, 1.608, 13.865], [2.749, 7.837, 8.461], [1.814, 3.294, 6.38], [8.171, 6.998, 10.256], [1.789, 0.912, 12.581], [5.076, 9.658, 13.331], [8.151, 0.012, 11.481], [6.256, 5.979, 13.561], [6.019, 4.172, 6.768], [0.948, 5.666, 8.719], [7.836, 0.329, 9.95], [6.454, 10.234, 9.417], [9.992, 1.498, 7.867], [9.559, 7.974, 12.158], [1.41, 1.772, 5.97], [3.769, 3.589, 10.192], [2.364, 9.515, 6.495], [7.235, 5.285, 6.623], [5.093, 7.048, 13.068], [2.825, 2.274, 10.426], [0.771, 7.816, 10.108], [8.806, 3.018, 10.738], [8.397, 0.96, 12.729], [4.112, 3.984, 8.686], [5.928, 7.349, 8.633], [10.37, 1.303, 6.286], [5.951, 5.65, 10.371], [7.76, 4.155, 11.087], [1.483, 3.366, 7.978], [6.909, 8.498, 11.935], [4.589, 8.725, 10.865], [9.114, 2.316, 12.182], [3.052, 4.827, 10.944], [8.346, 4.826, 5.507], [1.066, 4.756, 14.545], [2.577, 5.286, 23.651], [9.576, 0.035, 23.648], [8.182, 1.45, 21.69], [6.075, 7.813, 23.461], [2.712, 2.558, 16.039], [1.233, 0.441, 17.87], [2.389, 7.773, 21.339], [4.31, 6.843, 21.692], [5.585, 7.135, 19.468], [4.043, 9.641, 18.125], [9.576, 3.812, 25.037], [0.66, 6.554, 21.749], [7.825, 2.518, 25.408], [0.633, 4.304, 17.993], [0.826, 1.148, 23.931], [1.038, 3.892, 21.116], [4.325, 7.77, 25.416], [2.577, 3.81, 25.034], [2.368, 6.39, 19.805], [4.328, 1.148, 23.931], [-0.024, 2.042, 15.785], [0.81, 9.059, 21.602], [2.918, 9.932, 15.585], [2.575, 2.559, 23.448], [7.682, 0.037, 20.396], [4.202, 1.317, 21.758], [0.83, 4.958, 25.468], [2.576, 0.032, 23.645], [7.826, 6.404, 23.948], [0.825, 2.518, 25.402], [6.89, 1.188, 13.291], [0.275, 5.377, 19.886], [7.826, 10.215, 25.465], [9.577, 5.288, 23.655], [6.219, 7.798, 21.375], [9.575, 9.068, 25.044], [1.055, 0.026, 20.181], [6.387, 1.365, 19.544], [4.326, 2.517, 25.403], [9.569, 2.563, 23.45], [5.145, 5.185, 16.478], [4.327, 4.957, 25.466], [9.515, 8.058, 21.363], [9.567, 7.815, 23.462], [7.823, 7.772, 25.423], [0.823, 1.343, 21.791], [6.075, 2.561, 23.448], [9.17, 4.303, 20.316], [7.826, 1.151, 23.934], [4.216, 5.583, 19.643], [4.328, 6.4, 23.944], [6.078, 3.81, 25.036], [2.497, 1.546, 19.821], [2.915, 9.522, 20.425], [9.514, 0.18, 13.649], [4.345, 0.554, 19.916], [2.576, 9.066, 25.04], [6.078, 5.286, 23.653], [0.827, 10.213, 25.462], [9.735, 2.762, 21.372], [4.325, 10.213, 25.463], [0.823, 7.772, 25.415], [7.828, 4.959, 25.469], [6.375, 2.818, 18.146], [2.697, 2.752, 21.392], [6.076, 9.066, 25.042], [4.044, 4.031, 20.748], [0.826, 6.401, 23.945], [6.077, 0.033, 23.648], [2.574, 7.811, 23.46], [7.814, 6.67, 21.769], [5.674, 0.232, 16.228], [1.915, 4.804, 16.369], [9.683, 7.065, 19.604], [1.92, 6.831, 16.547], [7.25, 8.154, 16.599], [0.89, 10.277, 13.837], [4.237, 1.417, 16.036], [4.668, 7.26, 16.921], [3.582, 5.04, 15.233], [9.502, 6.757, 17.032], [1.332, 8.839, 12.619], [5.86, 4.709, 18.426], [-0.427, 1.723, 19.542], [3.41, 4.905, 17.802], [0.403, 8.964, 15.991], [2.147, 8.926, 17.046], [9.064, 10.334, 17.391], [5.69, 9.609, 20.485], [9.572, 9.768, 20.008], [5.818, 8.596, 17.813], [2.215, 4.875, 12.775], [4.492, 1.81, 18.097], [6.392, 5.839, 15.128], [9.299, 8.445, 17.578], [1.064, 8.538, 18.563], [7.491, 8.888, 18.921], [8.277, 2.606, 17.601], [5.641, 3.181, 16.267], [-0.299, 1.89, 17.574], [7.785, 9.15, 21.791]]}, "run_times": ["melt and quench of 2 cells with the learned potential PET-MAD, 64 runs (174 atoms): 2,227 to 6,177 s each on 4 vCPUs (AMD EPYC, Intel Xeon).", "r²SCAN relaxation, 127 runs (174 atoms): 573 to 6,241 s each on 16 vCPUs (AMD EPYC, Intel Xeon).", "HSE06 single point, 4 runs (174 atoms): 844 to 1,177 s each on 16 vCPUs (AMD EPYC)."]}